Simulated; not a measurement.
{"formula": "AcScF6", "space_group": "R-3", "property": "relaxed structure and formation energy", "method": {"name": "r²SCAN", "program": "dft", "known_error": "On oxides and halides in our tests, it missed measured formation enthalpies by 0.07 eV per atom and volumes by 1% on average."}, "notes": ["The values with spin–orbit coupling rest on a further run, with no atom moved. All the others leave it out.", "The hull is built from a list of measured and predicted phases of these elements, in the same method. Most of those were relaxed by a learned potential and then loosely by DFT, which in a few left the potential's cell as it was.", "In our tests the cohesive energies of 22 transition metals missed by 0.4 eV per atom on average, and a compound carries its elements' errors in proportion.", "The formation energy is relative to hcp Sc (ferromagnetic in r²SCAN, unlike the real metal; the moments lower that metal by about 40 meV per Sc atom), fcc Ac and F₂ molecules.", "Our list of phases has no other structure of this formula, so none was compared.", "Actinium has no stable isotope, so this crystal is radioactive.", "The gap of a halide in r²SCAN is typically 25 to 35% too narrow, by our tests."], "values": {"formation_energy_eV_per_atom": -4.302, "energy_above_hull_meV_per_atom": 115, "cohesive_energy_eV_per_atom": 5.9, "band_gap_eV": 7.78, "gap_is_direct": false, "least_direct_gap_eV": 7.85, "density_g_per_cm3": 3.9, "volume_Å3_per_atom": 20.54, "magnetic_order": "none", "formation_energy_with_spin_orbit_eV_per_atom": -4.299, "band_gap_with_spin_orbit_eV": 7.69, "least_direct_gap_with_spin_orbit_eV": 7.82, "dimensions_of_bonding": 3, "is_polar": false, "nearest_neighbours_Å": {"Sc–F": 2.02, "Ac–F": 2.42}, "neighbours": {"Sc": "6 F at 2.02 Å [ScF₆ octahedron]", "Ac": "6 F at 2.42 Å [AcF₆ octahedron]", "F": "1 Sc at 2.02 Å and 1 Ac at 2.42 Å"}, "lowest_mixture_of_other_formulas": [{"formula": "AcF3", "space_group": "P6_3cm", "share_of_atoms": 0.5, "formation_energy_eV_per_atom": -4.577, "structure_is_by_analogy": true}, {"formula": "ScF3", "space_group": "Pm-3m", "share_of_atoms": 0.5, "formation_energy_eV_per_atom": -4.256, "structure_is_from": "the Materials Project"}], "energy_above_that_mixture_meV_per_atom": 115}, "structure": {"cell": {"a": 6.074, "c": 15.434}, "sites": [["Sc", "3a", 0, 0, 0], ["Ac", "3b", 0, 0, 0.5], ["F", "18f", 0.0327, 0.4415, 0.7424]], "relaxed_in": "r²SCAN", "before_relaxation": {"source": "a calculated one from the Alexandria database", "space_group": "R-3", "cell": {"a": 5.999, "c": 15.675}, "sites": [["Sc", "3a", 0, 0, 0], ["Ac", "3b", 0, 0, 0.5], ["F", "18f", 0.0312, 0.4285, 0.7425]]}}, "notes_on_the_results": {"notes": ["DFT reaches this structure both by itself and after a learned potential has taken the relaxation's first steps. No distortion of lower symmetry was looked for, except any that an order of spins or orbitals brings, so the crystal may be unstable against one.", "Through its 6 F, Sc shares corners with 6 Ac. Through its 6 F, Ac shares corners with 6 Sc.", "No moments survive from a start with parallel spins.", "The band gap is indirect, from a point near k = (0.24, 0, 0.81) to Γ. The least direct gap lies at Γ. Here k is in the reciprocal axes of the conventional cell."]}, "run_times": {"relaxation_and_ground_state": ["The learned potential PET-MAD, first guess at the structure, which DFT may not use (8 atoms): 14 s on 4 vCPUs (Intel Xeon).", "r²SCAN single point, 4 runs (8 atoms): from 3 s (50 k-points) to 9 s (6×6×6 k-mesh) on 4 vCPUs (AMD EPYC), summing to 30 s.", "r²SCAN relaxation, 3 runs (8 atoms): from 6 s (4×4×4 k-mesh, 2 steps) to 58 s (81 k-points, 22 steps) on 4 vCPUs (AMD EPYC), summing to 73 s.", "r²SCAN single point with band energies, 2 runs (8 atoms, 4×4×4 k-mesh): 5 s (bands at 26 k-points) and 8 s (bands at 80 k-points) on 4 vCPUs (AMD EPYC).", "r²SCAN+SOC single point with band energies (8 atoms, 50 k-points, bands at 9 k-points): 20 s on 4 vCPUs (AMD EPYC).", "Together these used 10 vCPU-minutes."]}}